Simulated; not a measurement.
{"formula": "PbIr2O6", "space_group": "P-31m", "property": "Bader charges", "method": {"name": "r²SCAN, with Bader's analysis of the density", "program": "our DFT code", "known_error": "In our tests on over 100 crystals, our DFT code's and VASP's mean charges of an element differed by 0.01 e in the median, and by about 0.3 e at most, in perchlorates, where our DFT code's match a calculation with all the electrons."}, "notes": ["A Bader charge is not an oxidation state: in a salt it's usually smaller, and in an alloy it also counts how the atoms share the space.", "Our own script averages the atoms' charges, and gives any maximum of the density on a bond between two like atoms of a non-metal or metalloid to those atoms.", "Electrons between the atoms, as in an electride, count as an atom's unless the density has a maximum there.", "The values leave out spin–orbit coupling.", "The remaining notes are on the crystal's structure and ground state.", "Without a U, r²SCAN can turn an insulating oxide or halide with moments into a metal.", "r²SCAN can give a metal moments that are too large, or that the real one lacks, and can choose the wrong order."], "caution": "The crystal's structure or ground state is in some doubt; see the notes after the results.", "structure": {"cell": {"a": 5.293, "c": 5.017}, "sites": [["Pb", "1a", 0, 0, 0], ["Ir", "2d", "1/3", "2/3", 0.5], ["O", "6k", 0.3783, 0, 0.292]], "relaxed_in": "r²SCAN", "starting_structure": "a calculated one, made by putting other elements into a structure from the Materials Project or the Crystallography Open Database and relaxing it with the learned potential PET-OMat"}, "values": {"mean_charges_e": {"Pb": 1.61, "Ir": 2.0, "O": -0.93}, "mean_basin_volumes_Å3": {"Pb": 20.6, "Ir": 11.8, "O": 12.9}}, "ground_state": {"method": "r²SCAN", "program": "our DFT code", "energy_above_hull_meV_per_atom": 73, "magnetic_order": "ferromagnetic"}, "notes_on_the_results": {"notes": ["The remaining notes are on the crystal's structure and ground state.", "The Ir ions lie on a symmetry axis and, by a rough count from the net moment, may have their d level partly filled, and no run started from a Jahn–Teller distortion that alternates from ion to ion. So r²SCAN could have missed a gap that needs such a distortion, or an order of the orbitals or charges.", "The moments vanish in a run with spin–orbit coupling, so the magnetic order that is given may exist only without it."]}, "run_times": {"this_property": ["Our DFT code, r²SCAN single point with Bader charges (9 atoms, 10×10×10 k-mesh, spin-polarised): 20 s on 16 vCPUs (Intel Xeon)."]}}